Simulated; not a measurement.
{"formula": "Ca3Sn2N2", "space_group": "I4/mmm", "property": "relaxed structure and formation energy", "method": {"name": "r²SCAN", "program": "dft", "known_error": "On compounds other than oxides and halides in our tests, it missed measured formation enthalpies by 0.06 eV per atom and volumes by 1.6% on average. Its competing phases and elements may have used any of our builds. Put on one zero, their energies agreed within 0.13 meV per atom in nine of ten, but about one magnetic run in fifty ended in another state."}, "notes": ["A learned potential took the relaxation's first steps, and DFT finished it. No distortion of lower symmetry was looked for, except any that an order of spins or orbitals brings, so the crystal may be unstable against one.", "The values with spin–orbit coupling rest on a further run, with no atom moved. All the others leave it out.", "The hull is built from a list of measured and predicted phases of these elements, in the same method. Most of those were relaxed by a learned potential and then loosely by DFT, which in a few left the potential's cell as it was.", "The states at the Fermi level are averaged over about 0.1 eV.", "A label such as Ca1 counts that element's sites, in the structure's order.", "The formation energy is relative to fcc Ca, grey Sn and N₂ molecules.", "Our list of phases has no other structure of this formula, so none was compared."], "structure": {"cell": {"a": 3.594, "c": 21.69}, "sites": [["Ca", "2a", 0, 0, 0], ["Ca", "4e", 0, 0, 0.1986], ["Sn", "4e", 0, 0, 0.403], ["N", "4e", 0, 0, 0.3082]], "relaxed_in": "r²SCAN", "before_relaxation": {"source": "a calculated one, made by putting other elements into a structure from the Materials Project or the Crystallography Open Database and relaxing it with the learned potential PET-OMat", "space_group": "I4/mmm", "cell": {"a": 3.643, "c": 21.566}, "sites": [["Ca", "2a", 0, 0, 0], ["Ca", "4e", 0, 0, 0.1983], ["Sn", "4e", 0, 0, 0.4046], ["N", "4e", 0, 0, 0.3088]]}}, "values": {"formation_energy_eV_per_atom": -0.806, "energy_above_hull_meV_per_atom": 1, "cohesive_energy_eV_per_atom": 4.0, "band_gap_eV": 0.0, "states_at_fermi_level_per_eV_per_atom": 0.28, "unenhanced_sommerfeld_coefficient_mJ_per_K2_per_mol_of_atoms": 0.65, "density_g_per_cm3": 4.57, "volume_Å3_per_atom": 20.01, "magnetic_order": "none", "formation_energy_with_spin_orbit_eV_per_atom": -0.805, "band_gap_with_spin_orbit_eV": 0.0, "states_at_fermi_level_with_spin_orbit_per_eV_per_atom": 0.28, "dimensions_of_bonding": 3, "is_polar": false, "nearest_neighbours_Å": {"Sn–N": 2.06, "Ca–N": 2.38, "Ca–Sn": 3.3}, "neighbours": {"Ca1": "8 Sn at 3.30 Å and 4 Ca at 3.59 Å", "Ca2": "5 N (1 at 2.38 and 4 at 2.55 Å), 4 Sn at 3.36 Å and 4 Ca at 3.38 Å", "Sn": "1 N at 2.06 Å and 8 Ca (4 at 3.30 and 4 at 3.36 Å)", "N": "1 Sn at 2.06 Å and 5 Ca (1 at 2.38 and 4 at 2.55 Å) [NSnCa₅ octahedron, angles 87 to 93°]"}, "shortest_distances_of_other_pairs_Å": {"Sn–Sn": 3.59}, "lowest_mixture_of_other_formulas": [{"formula": "Ca2SnN2", "space_group": "Cmce", "share_of_atoms": 0.625, "formation_energy_eV_per_atom": -0.824, "structure_is_from": "the Materials Project"}, {"formula": "Ca7Sn3N2", "space_group": "Cmmm", "share_of_atoms": 0.214, "formation_energy_eV_per_atom": -0.953, "structure_is_from": "Alexandria"}, {"formula": "CaSn2", "space_group": "R-3m", "share_of_atoms": 0.161, "formation_energy_eV_per_atom": -0.548, "structure_is_by_analogy": true}], "energy_above_that_mixture_meV_per_atom": 1}, "notes_on_the_results": {"notes": ["Through its 5 N, Ca2 shares edges with 8 Ca, and corners with 4 Ca (Ca–N–Ca 173°). That count leaves out Sn.", "No moments survive from a start with parallel spins."]}, "run_times": {"relaxation_and_ground_state": ["The learned potential PET-MAD, first guess at the structure, which DFT may not use (7 atoms): 14 s on 4 vCPUs (Intel Xeon).", "r²SCAN single point, 4 runs (7 atoms): from 10 s (100 k-points, spin-polarised) to 17 s (256 k-points, spin-polarised, light settings) on 4 vCPUs (AMD EPYC), summing to 51 s.", "r²SCAN relaxation (7 atoms, 256 k-points, 5 steps): 18 s on 4 vCPUs (AMD EPYC).", "r²SCAN single point with band energies (7 atoms, 324 k-points, bands at 157 k-points): 26 s on 4 vCPUs (AMD EPYC).", "r²SCAN single point with density of states (7 atoms, 144 k-points, 1,152-point k-mesh for the density of states): 12 s on 4 vCPUs (AMD EPYC).", "r²SCAN+SOC single point with density of states (7 atoms, 144 k-points, 1,152-point k-mesh for the density of states): 16 s on 16 vCPUs (AMD EPYC).", "Together these used 12 vCPU-minutes."]}}